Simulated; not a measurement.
{"formula": "TlCoF3", "space_group": "Pm-3m", "property": "relaxed structure and formation energy", "method": {"name": "r²SCAN+U (U = 2.3 eV on Co)", "program": "our DFT code", "known_error": "On oxides and halides with a U in our tests, it missed measured formation enthalpies by 0.03 eV per atom and volumes by 1% on average. Its competing phases and elements may have used any of our builds. Put on one zero, their energies agreed within 0.13 meV per atom in nine of ten, but about one magnetic run in fifty ended in another state."}, "notes": ["A learned potential took the relaxation's first steps, and DFT finished it. No distortion of lower symmetry was looked for, except any that an order of spins or orbitals brings, so the crystal may be unstable against one.", "The values with spin–orbit coupling rest on a further run, with no atom moved and the spins started along c. All the others leave it out. In our tests on six compounds, our DFT code and VASP differed by 0.01 eV per atom on average in the coupling's effect on the formation energy.", "The hull is built from a list of measured and predicted phases of these elements, in the same method. Most of those were relaxed by a learned potential and then loosely by DFT, which in a few left the potential's cell as it was.", "The energies of the metals with a U, and of O₂, F₂ and Cl₂, each have a shift that is fitted to measured formation enthalpies.", "In our tests on fluorides of Cr and Co, the method favoured the metal's higher valence by about 0.2 eV per metal atom, which bears on the energy above the hull.", "The formation energy is relative to hcp Tl, Co's fitted energy and F₂'s fitted energy.", "Our list of phases has no other structure of this formula, so none was compared.", "Its gap is called direct or indirect in the zone of the magnetic cell, which is twice as large as the crystal's primitive cell and folds its bands.", "In our tests on five chlorides and bromides, the gap in r²SCAN with a U was up to 1.5 eV too narrow. We have tested no fluoride, whose gap may be several eV too narrow.", "r²SCAN+U can choose the wrong magnetic order, or give one to a crystal that really has none."], "caution": "Some of these results are doubtful; see the notes after them.", "values": {"formation_energy_eV_per_atom": -2.211, "energy_above_hull_meV_per_atom": 0, "band_gap_eV": 3.83, "gap_is_direct": false, "least_direct_gap_eV": 3.91, "density_g_per_cm3": 7.52, "volume_Å3_per_atom": 14.15, "magnetic_order": "antiferromagnetic", "kind_of_order_is_decided_in_this_method": true, "net_moment_μB_per_formula_unit": 0.0, "formation_energy_with_spin_orbit_eV_per_atom": -2.171, "band_gap_with_spin_orbit_eV": 3.82, "dimensions_of_bonding": 3, "is_polar": false, "nearest_neighbours_Å": {"Co–F": 2.07, "Tl–F": 2.92}, "neighbours": {"Tl": "12 F at 2.92 Å [TlF₁₂ cuboctahedron]", "Co": "6 F at 2.07 Å [CoF₆ octahedron]", "F": "2 Co at 2.07 Å (180° apart) and 4 Tl at 2.92 Å"}, "shortest_distances_of_other_pairs_Å": {"Tl–Co": 3.58}, "lowest_mixture_of_other_formulas": [{"formula": "Tl2CoF4", "space_group": "I4/mmm", "share_of_atoms": 0.7, "formation_energy_eV_per_atom": -2.121, "structure_is_from": "the Materials Project"}, {"formula": "CoF2", "space_group": "P4_2/mnm", "share_of_atoms": 0.3, "formation_energy_eV_per_atom": -2.363, "structure_is_from": "the Materials Project"}], "energy_above_that_mixture_meV_per_atom": -17}, "structure": {"cell": {"a": 4.136}, "sites": [["Tl", "1a", 0, 0, 0], ["Co", "1b", 0.5, 0.5, 0.5], ["F", "3c", 0, 0.5, 0.5]], "relaxed_in": "r²SCAN+U (U = 2.3 eV on Co)", "before_relaxation": {"source": "a calculated one from the Materials Cloud three-dimensional crystals database, as copied in the data set Massive Atomic Diversity", "space_group": "Pm-3m", "cell": {"a": 4.091}, "sites": [["Tl", "1a", 0, 0, 0], ["Co", "1b", 0.5, 0.5, 0.5], ["F", "3c", 0, 0.5, 0.5]]}}, "notes_on_the_results": {"notes": ["Through its 12 F, Tl shares faces with 6 Tl and 8 Co, and corners with 12 Tl. Through its 6 F, Co shares faces with 8 Tl, and corners with 6 Co (Co–F–Co 180°).", "Occupations of the d shells' natural orbitals, out of 1 for each spin, with U = 2.3 eV on Co: Co, majority 1.00 × 3, 0.99 × 2 and minority 1.00 × 2, 0.08 × 2, 0.03.", "The electrons with a U may settle in several states, and this is the lowest that a search found in this cell. The orbitals with a U have less symmetry than the starting structure, and the atoms were free to follow."]}, "run_times": {"relaxation_and_ground_state": ["Our DFT code, r²SCAN+U single point, 2 runs (5 atoms, 128 k-points, spin-polarised): 3 to 5 s each on 4 vCPUs (AMD EPYC).", "Our DFT code, r²SCAN+U search for the lowest filling of the orbitals, 6 runs (spin-polarised, light settings): from 2 s to 84 s (both of those: 10 atoms, 16 k-points) on 4 vCPUs (AMD EPYC), summing to 3.5 min.", "Our DFT code, r²SCAN+U single point, 18 runs: from 2 s (5 atoms, 128 k-points, light settings) to 18 s (10 atoms, 4×4×4 k-mesh, spin-polarised) on 4 vCPUs (AMD EPYC), summing to 2.2 min.", "Our DFT code, r²SCAN+U relaxation, 4 runs (spin-polarised): from 6 s (5 atoms, 128 k-points, 2 steps) to 20 s (10 atoms, 4×4×4 k-mesh, 5 steps) on 4 vCPUs (AMD EPYC), summing to 45 s.", "Our DFT code, r²SCAN+U relaxation, 6 runs (spin-polarised): from 7 s (5 atoms, 9×9×9 k-mesh, 2 steps) to 30 s (10 atoms, 300 k-points, 2 steps) on 16 vCPUs (AMD EPYC), summing to 85 s.", "Our DFT code, r²SCAN+U single point with band energies (10 atoms, 7×7×7 k-mesh, bands at 62 k-points, spin-polarised): 10 s on 16 vCPUs (AMD EPYC).", "Our DFT code, r²SCAN+U single point with band energies, 3 runs (10 atoms, spin-polarised): from 7 s (7×7×7 k-mesh, bands at 7 k-points) to 12 s (50 k-points, bands at 10 k-points) on 4 vCPUs (AMD EPYC), summing to 27 s.", "Our DFT code, r²SCAN+U+SOC single point with band energies (10 atoms, 50 k-points, bands at 10 k-points): 82 s on 4 vCPUs (AMD EPYC).", "Together these used 59 vCPU-minutes."]}}